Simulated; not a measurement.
{"formula": "Cr2TiTe4", "space_group": "C2/m", "property": "orbital make-up of the electronic states", "method": {"name": "r²SCAN+rVV10, with Löwdin's projections of the states", "program": "our DFT code", "known_error": "In our tests on 61 crystals, our DFT code and VASP agreed within 0.05 eV on a centre and 1 point on a share nine times in ten, but another choice of orbitals often changes a share by 10 to 60% of itself, and typically moves a centre by 0.1 eV, or by 0.3 for an early metal's d and 0.7 for a metal's p."}, "notes": ["Our DFT code projects the states on free atoms' orbitals, made orthogonal by Löwdin's method, and our own script averages over energy, so counts and shares are approximate.", "A shell's centre is the mean energy of the middle 80% of its filled states, over all its element's atoms, and its marks are the means around their 10% and 90% points. Its count includes its share of the bonds, so a formally empty shell has one too.", "Energies are from the Fermi level, and states are counted down to −17 eV. A shell may have gaps between its marks, so its centre is a mean and needn't be a level. Weight in a distant band can pull a mark far out, and the centre too.", "Densities of states are of both spins, and are converged to about 5%, except beside narrow peaks and in dips. Those at the Fermi level are averaged over about 0.1 eV, so beside a steep edge they take in its tail.", "The rest of the states lies in shells that aren't named, such as most elements' outer s, or in no orbital, as between the atoms. Most metals' empty p shells aren't projected on, so their neighbours' counts and shares take in part of that weight.", "These states are calculated without spin–orbit coupling, which would split Te 5p.", "The remaining notes are on the crystal's structure and ground state.", "r²SCAN+rVV10 can give a metal moments that are too large, or that the real one lacks, and can choose the wrong order."], "structure": {"cell": {"a": 14.369, "b": 3.937, "c": 7.02, "beta": 118.48}, "sites": [["Cr", "4i", 0.2594, 0, 0.2761], ["Ti", "2a", 0, 0, 0], ["Te", "4i", 0.1235, 0, 0.45], ["Te", "4i", 0.3667, 0, 0.0315]], "relaxed_in": "r²SCAN+rVV10", "starting_structure": "a calculated one from the Materials Project"}, "values": {"filled_shells": {"Cr 3d": {"electrons_per_atom": 4.9, "centre_eV": -2.41, "lower_mark_eV": -4.3, "upper_mark_eV": -1.2}, "Ti 3d": {"electrons_per_atom": 2.9, "centre_eV": -1.87, "lower_mark_eV": -5.3, "upper_mark_eV": -0.3}, "Te 5s": {"electrons_per_atom": 1.8, "centre_eV": -11.69, "lower_mark_eV": -12.5, "upper_mark_eV": -9.6}, "Te 5p": {"electrons_per_atom": 4.5, "centre_eV": -3.35, "lower_mark_eV": -5.2, "upper_mark_eV": -1.5}}, "states_at_the_fermi_level_per_eV_per_atom": 0.17, "mean_states_per_eV_per_atom_in_ranges_from_the_fermi_level": {"−1.5 to 0 eV": 0.44, "−0.3 to 0 eV": 0.27, "0 to 0.3 eV": 0.18, "0 to 1.5 eV": 0.62}, "shares_at_the_fermi_level_percent": {"Ti 3d": 41, "Te 5p": 30, "Cr 3d": 22, "Te 5s": 3, "the rest": 4}, "states_at_the_fermi_level_per_eV_per_atom_of_its_element": {"Cr 3d": 0.13, "Ti 3d": 0.5, "Te 5s": 0.008, "Te 5p": 0.093}}, "ground_state": {"method": "r²SCAN+rVV10", "program": "our DFT code", "energy_above_hull_meV_per_atom": 0, "magnetic_order": "ferromagnetic"}, "notes_on_the_results": {"notes": ["Within 1.5 eV of the Fermi level the density of states, per eV and atom and averaged over about 0.1 eV, is highest (1.11) at +1.45 eV. Within 1.5 eV of the Fermi level it is lowest (0.15) at +0.05 eV.", "The remaining notes are on the crystal's structure and ground state.", "An estimate puts this formula's other structure higher. It rests on a stored DFT result in our DFT code's r²SCAN, shifted by a fit to the scale of our DFT code's r²SCAN+rVV10. Only the shift depends on a structure that a learned potential relaxed."]}, "run_times": {"this_property": ["Our DFT code, r²SCAN+rVV10 single point with density of states (7 atoms, 600 k-points, 3,564-point k-mesh for the density of states, spin-polarised): 1.8 min on 16 vCPUs (AMD EPYC)."]}}